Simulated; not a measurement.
{"material": "ScGe on CdS(000-1)", "family": "metallic compounds on III–V and II–VI semiconductors", "design": {"semiconductor": "CdS", "face": "(000-1)", "contact": "ScGe"}, "name": "ScGe on CdS(000-1)", "semiconductor": "CdS", "semiconductor_face": "(000-1)", "contact": "ScGe", "contact_structure": "CrB type", "contact_space_group": "Cmcm", "spin": "none, so any magnetic order is left out", "terminating_element": null, "segregated_element": null, "method": "Periodic cells of alternating semiconductor and contact, each with two interfaces and its own orientation of the contact, which takes the strain. The learned potential PET-MAD chose each cell's endings and arrangement. Our DFT code then relaxed all but the semiconductor's middle in r²SCAN (PAW, 480 eV). A barrier joins r²SCAN's Fermi level to the bulk's HSE06 band edges through the electrostatic potential in that middle, with spin–orbit coupling in the valence edge. It is the named face's, and the interface energy is the mean of that face's and the opposite one's. The interface energy is against the bulk semiconductor and the strained contact, whose strain energy is the learned potential's, at the chemical potentials given, which are in the middle of any range that is left free, and against the pure element for any added atoms. That with no reservoir has each cell at the potentials that favour it least, of those that the two crystals allow. A relaxation has settled once its forces are under 0.12 eV/Å and the next step promises under 0.03 eV, or once they are under 0.35 eV/Å and two steps have gained under 0.03 eV.", "check_against_measurements": {"summary": "This method failed its comparison with measurements on such contacts. Against 47 published barriers of cleanly laid contacts on III–V crystals, nearly all pure metals and two on an antimony-covered face, it was 0.30 eV off (root mean square), and 0.19 eV too low on average. The difference between two contacts on one crystal was 0.22 eV off, which is worse than the 0.17 eV of predicting none, though the difference between two semiconductors under one metal did beat that. These compounds, the ordered alloys and interface energies are unchecked. So these values are this method's, and aren't known to be a real contact's.", "properties": {}}, "notes": ["on this polar face the barrier is rough, as the potential's slope in the semiconductor's middle is followed in a straight line to the face", "every interface is clean and at 0 K; the search lets the outer 3 to 4 Å of each crystal mix, which for a reactive metal can take up most or all of the contact, as that may be only 11 Å thick", "the search is short and can miss the lowest arrangement, and the barriers have no image lowering or band bending", "the k-mesh is shifted to leave out the zone's centre, so states at a band's very edge aren't sampled; a negative barrier means that the Fermi level lies in the band, and its size is rough", "VASP supplied the band edges' small steps from the k-mesh to the true extrema, and the spin–orbit shift", "the search could add or remove outer atoms, so the element that meets the contact needn't be the one that usually ends this face", "the comparison with measurements above has no II–VI crystal; in a separate one, electron barriers on ZnS, ZnTe and CdTe were nearly 0.4 eV too low"], "caution": "Some of these results are doubtful; see the notes after them.", "electron_barrier_eV": 0.47, "hole_barrier_eV": 1.69, "hse06_band_gap_eV": 2.16, "interface_energy_J_per_m2": -1.4, "interface_energy_with_no_reservoir_J_per_m2": 0.2, "values_are": "means over the cells", "cells_without_a_result": 0, "barrier_standard_error_eV": 0.1, "barrier_standard_error_is": "from the 0.14 eV by which such a contact's cells usually scatter", "chemical_potentials_against_the_elements_eV": {"Cd": -0.81, "S": -0.81, "Sc": -0.91, "Ge": -0.91}, "cells": [{"contact_face": "(010)", "contact_strains_percent": [3.9, -4.1], "area_angstrom2": 60.2, "formula": "Cd28Ge16S34Sc24", "electron_barrier_eV": 0.56, "hole_barrier_eV": 1.6, "interface_energy_J_per_m2": -1.5, "rough_electron_barrier_at_the_opposite_face_eV": 0.58, "depth_of_the_deepest_atom_whose_bonding_differs_from_the_bulks_angstrom": 4.1, "k_mesh": [4, 4, 1], "largest_force_eV_per_angstrom": 0.044, "relaxation_settled": true, "thickest_mixed_layer_angstrom": 0.2, "contact_atoms": 40, "contact_atoms_over_3.6_angstrom_from_the_semiconductors": 24, "structure_from_the_learned_potential": {"lattice_angstrom": [[8.341, 0.0, 0.0], [4.17, 7.223, 0.0], [3.682, 3.013, 39.254]], "species": ["Ge", "Ge", "Ge", "Ge", "Sc", "Sc", "Sc", "Sc", "Sc", "Sc", "Sc", "Sc", "S", "S", "S", "S", "S", "S", "Cd", "Cd", "Cd", "S", "S", "Cd", "S", "Cd", "Cd", "Cd", "Cd", "S", "S", "S", "S", "Cd", "Cd", "Cd", "Cd", "S", "S", "S", "S", "Cd", "Cd", "Cd", "Cd", "S", "S", "S", "S", "Cd", "Cd", "Cd", "Cd", "S", "S", "S", "S", "Cd", "Cd", "Cd", "Cd", "S", "S", "S", "S", "Cd", "Cd", "Cd", "Cd", "S", "S", "S", "S", "Sc", "S", "Sc", "Sc", "Sc", "Sc", "Sc", "Sc", "Sc", "Ge", "Ge", "Ge", "Ge", "Ge", "Ge", "Ge", "Ge", "Sc", "Sc", "Sc", "Sc", "Sc", "Sc", "Sc", "Sc", "Ge", "Ge", "Ge", "Ge"], "cartesian_positions_angstrom": [[9.621, 3.142, -15.483], [6.458, 1.318, -15.399], [4.396, 4.942, -15.384], [7.513, 6.741, -15.404], [7.003, 4.015, -15.055], [0.727, 0.438, -15.046], [10.13, 5.844, -14.99], [3.874, 2.229, -14.987], [9.665, 3.169, -12.852], [7.436, 6.643, -12.708], [4.491, 4.999, -12.663], [6.401, 1.296, -12.584], [0.595, 0.706, -12.556], [7.168, 3.789, -12.562], [3.836, 2.266, -12.394], [10.137, 5.799, -12.39], [6.001, 5.867, -10.67], [6.288, 1.224, -9.746], [4.276, 7.158, -9.235], [6.235, 3.737, -9.214], [4.088, -0.055, -9.215], [2.105, 1.153, -8.098], [8.307, 4.85, -8.096], [10.418, 3.604, -8.295], [4.178, 4.83, -8.024], [6.256, 1.204, -5.5], [8.341, 4.816, -5.5], [2.085, 1.204, -5.5], [4.17, 4.816, -5.5], [0.0, 0.0, -4.666], [10.426, 3.612, -4.666], [8.341, 7.223, -4.666], [6.256, 3.612, -4.666], [0.0, 0.0, -2.112], [10.426, 3.612, -2.112], [8.341, 7.223, -2.112], [6.256, 3.612, -2.112], [6.256, 1.204, -1.277], [8.341, 4.816, -1.277], [2.085, 1.204, -1.277], [4.17, 4.816, -1.277], [6.256, 1.204, 1.277], [8.341, 4.816, 1.277], [2.085, 1.204, 1.277], [4.17, 4.816, 1.277], [0.0, 0.0, 2.112], [10.426, 3.612, 2.112], [8.341, 7.223, 2.112], [6.256, 3.612, 2.112], [0.0, 0.0, 4.666], [10.426, 3.612, 4.666], [8.341, 7.223, 4.666], [6.256, 3.612, 4.666], [6.256, 1.204, 5.5], [8.341, 4.816, 5.5], [2.085, 1.204, 5.5], [4.17, 4.816, 5.5], [4.254, 4.78, 8.008], [6.214, 1.174, 8.045], [8.378, 4.854, 8.065], [2.023, 1.252, 8.084], [12.463, 7.168, 8.834], [6.327, 3.576, 8.906], [2.156, 3.672, 8.897], [4.108, 0.019, 8.975], [11.492, 7.183, 11.24], [3.19, 3.327, 11.233], [7.315, 6.563, 11.282], [5.831, 4.207, 11.398], [1.502, 1.446, 11.643], [7.012, 2.562, 13.942], [10.12, 4.394, 13.952], [3.976, 0.687, 13.983], [1.304, 1.627, 14.002], [4.931, 6.144, 14.065], [10.668, 7.03, 14.076], [7.502, 5.232, 14.096], [4.443, 3.481, 14.124], [7.021, 2.541, 16.495], [10.152, 4.343, 16.501], [3.9, 0.722, 16.511], [4.941, 6.146, 16.551], [4.415, 3.434, 16.88], [7.55, 5.244, 16.889], [10.678, 7.057, 16.889], [1.294, 1.639, 16.9], [9.113, 6.146, 18.759], [8.069, 0.734, 18.757], [2.855, 2.533, 18.754], [5.988, 4.336, 18.755], [5.463, 1.631, 19.217], [8.592, 3.439, 19.217], [3.377, 5.24, 19.206], [6.508, 7.046, 19.216], [9.112, 6.144, 21.524], [8.076, 0.729, 21.516], [2.857, 2.533, 21.523], [5.99, 4.342, 21.516], [5.464, 1.632, 21.99], [8.595, 3.439, 21.989], [3.373, 5.24, 21.946], [6.52, 7.058, 21.966]]}, "structure_relaxed_in_r2scan": {"lattice_angstrom": [[8.341, 0.0, 0.0], [4.17, 7.223, 0.0], [3.657, 2.997, 39.394]], "species": ["Ge", "Ge", "Ge", "Ge", "Sc", "Sc", "Sc", "Sc", "Sc", "Sc", "Sc", "Sc", "S", "S", "S", "S", "S", "S", "Cd", "Cd", "Cd", "S", "S", "Cd", "S", "Cd", "Cd", "Cd", "Cd", "S", "S", "S", "S", "Cd", "Cd", "Cd", "Cd", "S", "S", "S", "S", "Cd", "Cd", "Cd", "Cd", "S", "S", "S", "S", "Cd", "Cd", "Cd", "Cd", "S", "S", "S", "S", "Cd", "Cd", "Cd", "Cd", "S", "S", "S", "S", "Cd", "Cd", "Cd", "Cd", "S", "S", "S", "S", "Sc", "S", "Sc", "Sc", "Sc", "Sc", "Sc", "Sc", "Sc", "Ge", "Ge", "Ge", "Ge", "Ge", "Ge", "Ge", "Ge", "Sc", "Sc", "Sc", "Sc", "Sc", "Sc", "Sc", "Sc", "Ge", "Ge", "Ge", "Ge"], "cartesian_positions_angstrom": [[9.641, 3.153, -15.602], [6.495, 1.334, -15.537], [4.413, 4.949, -15.518], [7.55, 6.758, -15.489], [7.025, 4.047, -15.193], [0.768, 0.436, -15.195], [10.155, 5.861, -15.114], [3.906, 2.24, -15.117], [9.664, 3.168, -12.932], [7.358, 6.663, -12.68], [4.453, 4.967, -12.733], [6.529, 1.354, -12.561], [0.679, 0.703, -12.747], [7.206, 3.834, -12.746], [3.865, 2.283, -12.544], [10.177, 5.803, -12.542], [5.853, 5.78, -10.804], [6.656, 1.428, -10.051], [4.413, 7.221, -9.093], [6.378, 3.812, -9.091], [5.031, 0.498, -7.904], [2.285, 1.157, -8.081], [8.399, 5.01, -8.08], [10.394, 3.593, -8.169], [4.214, 4.838, -8.04], [6.256, 1.204, -5.5], [8.341, 4.816, -5.5], [2.085, 1.204, -5.5], [4.17, 4.816, -5.5], [0.0, 0.0, -4.666], [10.426, 3.612, -4.666], [8.341, 7.223, -4.666], [6.256, 3.612, -4.666], [0.0, 0.0, -2.112], [10.426, 3.612, -2.112], [8.341, 7.223, -2.112], [6.256, 3.612, -2.112], [6.256, 1.204, -1.277], [8.341, 4.816, -1.277], [2.085, 1.204, -1.277], [4.17, 4.816, -1.277], [6.256, 1.204, 1.277], [8.341, 4.816, 1.277], [2.085, 1.204, 1.277], [4.17, 4.816, 1.277], [0.0, 0.0, 2.112], [10.426, 3.612, 2.112], [8.341, 7.223, 2.112], [6.256, 3.612, 2.112], [0.0, 0.0, 4.666], [10.426, 3.612, 4.666], [8.341, 7.223, 4.666], [6.256, 3.612, 4.666], [6.256, 1.204, 5.5], [8.341, 4.816, 5.5], [2.085, 1.204, 5.5], [4.17, 4.816, 5.5], [4.222, 4.789, 8.002], [6.193, 1.194, 8.042], [8.375, 4.858, 8.056], [2.003, 1.247, 8.082], [12.434, 7.18, 8.829], [6.309, 3.606, 8.908], [2.144, 3.664, 8.902], [4.097, 0.026, 8.956], [11.526, 7.17, 11.269], [3.189, 3.324, 11.256], [7.444, 6.573, 11.317], [5.889, 4.186, 11.407], [1.526, 1.39, 11.637], [7.024, 2.545, 13.989], [10.135, 4.38, 14.002], [3.963, 0.714, 14.034], [1.312, 1.613, 14.001], [4.928, 6.146, 14.1], [10.674, 7.04, 14.1], [7.507, 5.227, 14.138], [4.441, 3.481, 14.152], [7.032, 2.534, 16.527], [10.161, 4.335, 16.533], [3.904, 0.712, 16.544], [4.946, 6.138, 16.575], [4.418, 3.424, 16.91], [7.556, 5.237, 16.913], [10.682, 7.05, 16.915], [1.298, 1.632, 16.94], [9.113, 6.133, 18.792], [8.072, 0.719, 18.801], [2.869, 2.526, 18.797], [5.997, 4.33, 18.786], [5.475, 1.623, 19.24], [8.596, 3.422, 19.245], [3.383, 5.235, 19.224], [6.512, 7.046, 19.243], [9.12, 6.134, 21.542], [8.082, 0.721, 21.543], [2.857, 2.532, 21.543], [5.992, 4.338, 21.541], [5.473, 1.627, 21.996], [8.595, 3.431, 22.001], [3.378, 5.232, 21.956], [6.526, 7.049, 21.976]]}}, {"contact_face": "(110)", "contact_strains_percent": [-3.9, -4.1], "area_angstrom2": 75.3, "formula": "Cd35Ge24S42Sc34", "electron_barrier_eV": 0.38, "hole_barrier_eV": 1.78, "interface_energy_J_per_m2": -1.29, "rough_electron_barrier_at_the_opposite_face_eV": -0.43, "depth_of_the_deepest_atom_whose_bonding_differs_from_the_bulks_angstrom": 4.2, "k_mesh": [4, 4, 1], "largest_force_eV_per_angstrom": 0.09, "relaxation_settled": true, "thickest_mixed_layer_angstrom": 2.2, "contact_atoms": 58, "contact_atoms_over_3.6_angstrom_from_the_semiconductors": 40, "structure_from_the_learned_potential": {"lattice_angstrom": [[6.256, 3.612, 0.0], [-8.341, 7.223, 0.0], [0.637, -4.426, 39.348]], "species": ["Ge", "Ge", "Ge", "Ge", "Ge", "Ge", "Ge", "Ge", "Sc", "Sc", "Sc", "Sc", "Sc", "Sc", "Sc", "Sc", "S", "S", "S", "S", "S", "S", "Cd", "Sc", "Cd", "Cd", "Cd", "S", "Cd", "S", "S", "S", "S", "Cd", "Cd", "Cd", "Cd", "Cd", "S", "S", "S", "S", "S", "Cd", "Cd", "Cd", "Cd", "Cd", "S", "S", "S", "S", "S", "Cd", "Cd", "Cd", "Cd", "Cd", "S", "S", "S", "S", "S", "Cd", "Cd", "Cd", "Cd", "Cd", "S", "S", "S", "S", "S", "Cd", "Cd", "Cd", "Cd", "Cd", "S", "S", "S", "S", "S", "Cd", "Cd", "Cd", "Cd", "Sc", "Cd", "S", "S", "S", "S", "S", "S", "Sc", "Sc", "Sc", "Sc", "Sc", "Sc", "Sc", "Sc", "Ge", "Ge", "Ge", "Ge", "Ge", "Ge", "Ge", "Ge", "Sc", "Sc", "Sc", "Sc", "Sc", "Sc", "Sc", "Sc", "Ge", "Ge", "Ge", "Ge", "Ge", "Ge", "Ge", "Ge", "Sc", "Sc", "Sc", "Sc", "Sc", "Sc", "Sc", "Sc"], "cartesian_positions_angstrom": [[-4.703, 6.636, -15.295], [-1.58, 8.446, -15.28], [-2.092, 2.117, -15.256], [1.067, 3.934, -15.247], [1.798, 6.242, -14.504], [-7.058, 7.114, -14.453], [-3.961, 8.931, -14.441], [-1.3, 4.407, -14.43], [0.042, 2.043, -13.583], [0.562, 8.36, -13.572], [-2.559, 6.533, -13.568], [3.188, 3.862, -13.491], [-2.901, 3.351, -12.39], [0.425, 5.265, -12.369], [-2.279, 9.644, -12.365], [-5.407, 7.8, -12.313], [-4.091, 5.592, -11.808], [-0.965, 7.371, -11.771], [4.844, 4.856, -11.7], [1.482, 2.93, -11.69], [-3.942, 8.917, -10.658], [2.046, 5.979, -10.439], [-7.152, 6.523, -9.786], [0.131, 2.132, -9.514], [3.062, 3.595, -9.51], [-0.022, 6.863, -9.129], [-3.972, 7.403, -8.634], [-0.229, 4.411, -8.301], [-2.63, 3.611, -8.568], [2.085, 1.522, -8.067], [4.573, 4.871, -8.011], [-1.742, 8.329, -7.999], [-4.514, 5.058, -7.998], [-6.256, 8.427, -5.5], [-4.17, 4.816, -5.5], [-2.085, 8.427, -5.5], [4.17, 4.816, -5.5], [0.0, 4.816, -5.5], [-4.17, 7.223, -4.666], [-2.085, 3.612, -4.666], [0.0, 7.223, -4.666], [0.0, 0.0, -4.666], [2.085, 3.612, -4.666], [-4.17, 7.223, -2.112], [-2.085, 3.612, -2.112], [0.0, 7.223, -2.112], [0.0, 0.0, -2.112], [2.085, 3.612, -2.112], [-6.256, 8.427, -1.277], [-4.17, 4.816, -1.277], [-2.085, 8.427, -1.277], [4.17, 4.816, -1.277], [0.0, 4.816, -1.277], [-6.256, 8.427, 1.277], [-4.17, 4.816, 1.277], [-2.085, 8.427, 1.277], [4.17, 4.816, 1.277], [0.0, 4.816, 1.277], [-4.17, 7.223, 2.112], [-2.085, 3.612, 2.112], [0.0, 7.223, 2.112], [0.0, 0.0, 2.112], [2.085, 3.612, 2.112], [-4.17, 7.223, 4.666], [-2.085, 3.612, 4.666], [0.0, 7.223, 4.666], [0.0, 0.0, 4.666], [2.085, 3.612, 4.666], [-6.256, 8.427, 5.5], [-4.17, 4.816, 5.5], [-2.085, 8.427, 5.5], [4.17, 4.816, 5.5], [0.0, 4.816, 5.5], [-6.334, 8.282, 7.969], [-0.063, 4.774, 8.004], [-4.087, 4.83, 8.049], [4.222, 4.906, 8.08], [-2.167, 8.44, 8.087], [2.105, 3.546, 8.563], [0.015, 7.215, 8.695], [-4.238, 7.202, 8.945], [6.19, 3.601, 9.052], [-2.017, 3.674, 9.304], [1.206, 6.47, 10.803], [1.6, 3.006, 10.977], [-5.561, 7.356, 11.138], [-0.179, 0.946, 11.536], [-1.32, 4.344, 11.858], [3.274, 4.964, 11.864], [-2.394, 6.539, 12.139], [-5.588, 4.973, 12.223], [0.373, 5.199, 13.694], [-2.201, 9.875, 13.708], [-2.701, 3.442, 13.742], [-5.281, 8.049, 13.768], [-0.906, 7.592, 13.883], [-3.988, 5.758, 13.987], [1.722, 2.993, 14.181], [-1.39, 1.2, 14.359], [1.968, 6.125, 15.476], [-6.85, 7.064, 15.492], [-3.702, 8.886, 15.508], [-1.125, 4.336, 15.538], [0.753, 8.317, 16.239], [-2.358, 6.539, 16.256], [0.266, 1.986, 16.371], [3.345, 3.764, 16.374], [-4.697, 6.939, 17.192], [-2.128, 2.429, 17.188], [-1.566, 8.764, 17.209], [1.01, 4.261, 17.209], [-0.221, 6.41, 18.171], [5.512, 3.689, 18.188], [-3.353, 4.595, 18.158], [2.387, 1.875, 18.198], [-3.012, 7.625, 19.23], [2.719, 4.909, 19.237], [-6.134, 5.819, 19.237], [-0.413, 3.104, 19.226], [4.102, 2.531, 20.285], [1.487, 7.056, 20.258], [0.969, 0.723, 20.283], [-1.644, 5.247, 20.255], [1.723, 3.028, 20.983], [-0.886, 7.546, 20.991], [-1.404, 1.229, 20.984], [-4.009, 5.741, 20.992], [0.485, 5.164, 22.02], [-2.109, 9.68, 22.055], [-2.643, 3.366, 22.03], [-5.242, 7.876, 22.042], [-2.308, 6.387, 23.085], [3.448, 3.687, 23.068], [0.823, 8.196, 23.078], [0.3, 1.87, 23.071]]}, "structure_relaxed_in_r2scan": {"lattice_angstrom": [[6.256, 3.612, 0.0], [-8.341, 7.223, 0.0], [0.63, -4.409, 39.4]], "species": ["Ge", "Ge", "Ge", "Ge", "Ge", "Ge", "Ge", "Ge", "Sc", "Sc", "Sc", "Sc", "Sc", "Sc", "Sc", "Sc", "S", "S", "S", "S", "S", "S", "Cd", "Sc", "Cd", "Cd", "Cd", "S", "Cd", "S", "S", "S", "S", "Cd", "Cd", "Cd", "Cd", "Cd", "S", "S", "S", "S", "S", "Cd", "Cd", "Cd", "Cd", "Cd", "S", "S", "S", "S", "S", "Cd", "Cd", "Cd", "Cd", "Cd", "S", "S", "S", "S", "S", "Cd", "Cd", "Cd", "Cd", "Cd", "S", "S", "S", "S", "S", "Cd", "Cd", "Cd", "Cd", "Cd", "S", "S", "S", "S", "S", "Cd", "Cd", "Cd", "Cd", "Sc", "Cd", "S", "S", "S", "S", "S", "S", "Sc", "Sc", "Sc", "Sc", "Sc", "Sc", "Sc", "Sc", "Ge", "Ge", "Ge", "Ge", "Ge", "Ge", "Ge", "Ge", "Sc", "Sc", "Sc", "Sc", "Sc", "Sc", "Sc", "Sc", "Ge", "Ge", "Ge", "Ge", "Ge", "Ge", "Ge", "Ge", "Sc", "Sc", "Sc", "Sc", "Sc", "Sc", "Sc", "Sc"], "cartesian_positions_angstrom": [[-4.712, 6.673, -15.29], [-1.596, 8.475, -15.272], [-2.105, 2.143, -15.257], [1.047, 3.951, -15.254], [1.787, 6.251, -14.489], [-7.053, 7.125, -14.436], [-3.956, 8.935, -14.427], [-1.311, 4.42, -14.444], [0.024, 2.063, -13.559], [0.559, 8.379, -13.554], [-2.569, 6.551, -13.545], [3.183, 3.868, -13.498], [-2.906, 3.358, -12.395], [0.412, 5.262, -12.366], [-2.287, 9.656, -12.331], [-5.404, 7.826, -12.274], [-4.082, 5.6, -11.782], [-0.964, 7.374, -11.754], [4.837, 4.831, -11.698], [1.516, 2.93, -11.709], [-3.932, 8.938, -10.604], [2.065, 5.974, -10.422], [-7.137, 6.477, -9.738], [0.129, 2.084, -9.603], [3.011, 3.597, -9.456], [-0.013, 6.841, -9.126], [-3.983, 7.38, -8.652], [-0.21, 4.393, -8.29], [-2.601, 3.601, -8.619], [2.065, 1.483, -8.051], [4.591, 4.856, -8.001], [-1.74, 8.294, -7.974], [-4.5, 5.029, -7.985], [-6.256, 8.427, -5.5], [-4.17, 4.816, -5.5], [-2.085, 8.427, -5.5], [4.17, 4.816, -5.5], [0.0, 4.816, -5.5], [-4.17, 7.223, -4.666], [-2.085, 3.612, -4.666], [0.0, 7.223, -4.666], [0.0, 0.0, -4.666], [2.085, 3.612, -4.666], [-4.17, 7.223, -2.112], [-2.085, 3.612, -2.112], [0.0, 7.223, -2.112], [0.0, 0.0, -2.112], [2.085, 3.612, -2.112], [-6.256, 8.427, -1.277], [-4.17, 4.816, -1.277], [-2.085, 8.427, -1.277], [4.17, 4.816, -1.277], [0.0, 4.816, -1.277], [-6.256, 8.427, 1.277], [-4.17, 4.816, 1.277], [-2.085, 8.427, 1.277], [4.17, 4.816, 1.277], [0.0, 4.816, 1.277], [-4.17, 7.223, 2.112], [-2.085, 3.612, 2.112], [0.0, 7.223, 2.112], [0.0, 0.0, 2.112], [2.085, 3.612, 2.112], [-4.17, 7.223, 4.666], [-2.085, 3.612, 4.666], [0.0, 7.223, 4.666], [0.0, 0.0, 4.666], [2.085, 3.612, 4.666], [-6.256, 8.427, 5.5], [-4.17, 4.816, 5.5], [-2.085, 8.427, 5.5], [4.17, 4.816, 5.5], [0.0, 4.816, 5.5], [-6.331, 8.3, 7.987], [-0.063, 4.783, 8.02], [-4.08, 4.835, 8.075], [4.196, 4.916, 8.093], [-2.167, 8.466, 8.12], [2.094, 3.552, 8.577], [0.005, 7.234, 8.667], [-4.238, 7.217, 8.916], [6.178, 3.634, 9.03], [-2.02, 3.677, 9.256], [1.2, 6.438, 10.796], [1.676, 2.949, 11.04], [-5.585, 7.379, 11.145], [-0.192, 0.953, 11.572], [-1.303, 4.326, 11.898], [3.25, 4.934, 11.956], [-2.392, 6.54, 12.089], [-5.57, 4.977, 12.165], [0.351, 5.218, 13.678], [-2.186, 9.878, 13.691], [-2.727, 3.479, 13.738], [-5.27, 8.043, 13.784], [-0.901, 7.571, 13.814], [-3.976, 5.762, 13.933], [1.755, 3.027, 14.206], [-1.419, 1.192, 14.392], [1.983, 6.089, 15.44], [-6.836, 7.045, 15.482], [-3.673, 8.875, 15.49], [-1.111, 4.314, 15.514], [0.757, 8.318, 16.246], [-2.348, 6.54, 16.268], [0.279, 1.973, 16.376], [3.354, 3.74, 16.402], [-4.668, 6.91, 17.208], [-2.118, 2.413, 17.183], [-1.54, 8.735, 17.228], [1.021, 4.246, 17.209], [-0.213, 6.4, 18.201], [5.521, 3.676, 18.197], [-3.338, 4.581, 18.185], [2.399, 1.855, 18.215], [-3.008, 7.637, 19.275], [2.722, 4.92, 19.264], [-6.128, 5.83, 19.276], [-0.414, 3.114, 19.254], [4.102, 2.544, 20.304], [1.489, 7.063, 20.276], [0.963, 0.732, 20.3], [-1.644, 5.256, 20.274], [1.725, 3.029, 21.019], [-0.876, 7.542, 21.045], [-1.403, 1.23, 21.027], [-4.003, 5.744, 21.042], [0.488, 5.167, 22.052], [-2.109, 9.681, 22.083], [-2.639, 3.371, 22.05], [-5.243, 7.877, 22.062], [-2.32, 6.415, 23.131], [3.426, 3.714, 23.113], [0.821, 8.233, 23.119], [0.291, 1.91, 23.116]]}}], "notes_on_the_results": {"notes": ["in cells 1 and 2 the two interfaces together are rich in the semiconductor's anions, as the search could choose among a face's endings and add atoms; a real contact with fewer to draw on could have another barrier", "in 1 of its 2 cells the two crystals have mixed, so the interface isn't abrupt: the barrier there is that of the mixed layer found, and not of the contact's own crystal and face, and the interface energy includes the heat of that reaction, as far as this thin cell and short search let it go", "the search could add or remove atoms at the chemical potentials given, as if from a reservoir, and the interface energy includes what that gained; had the two crystals been their only source, with pure elements left over, the same cells would give 0.20 J/m², or less if those elements reacted in turn", "the calculated gap is 0.2 to 0.4 eV narrower than the measured one"]}, "run_times": ["structure search with the learned potential PET-MAD, 3 runs (102 to 135 atoms): 375 to 996 s each on 16 vCPUs (AMD EPYC, Intel Xeon).", "r²SCAN relaxation in our DFT code, 2 runs (102 to 135 atoms): 143 to 217 s each on 16 vCPUs (AMD EPYC).", "r²SCAN single point in our DFT code (102 atoms): 572 s on 16 vCPUs (Intel Xeon).", "r²SCAN single point in our DFT code (135 atoms): 343 s on 16 vCPUs (AMD EPYC)."]}